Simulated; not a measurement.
{"subject": "A step of wet etching: the Si–Cl bond of SiCl₃–Cl, attacked in water by water, with 3 further water molecules", "context": "The molecule can be a dissolved product of etching. The etchant is met in rinses and every aqueous bath. Clusters and etchants are crossed systematically, so this needn't be a workable etch, and one step's rate isn't a film's etch rate.", "cluster_smiles": "Cl[Si:1](Cl)(Cl)[Cl:2]", "etchant_smiles": "[OH2:3]", "numbered_atoms": "1 is the centre, 2 leaves it, and 3 or an atom like it attacks. Protons on N, O, S and halogens are free to move, so the names are of the starting forms.", "total_charge": 0, "method": {"search": "A learned potential (OrbMol-v2), with a correction for the solvent that we fitted to DFT, searched at random for the complexes, intermediates and saddles, with protons passing directly or by way of the other molecules. It kept only paths on which the named etchant breaks the named bond, though a water may bind the centre too, and which leave the cluster's other bonds whole. So an attack by another of the molecules, on another bond or on a capping group may be faster. Most of that search ran on a quicker network that we taught to copy the potential, which then refined the lowest. All structures are closed shells, so no path by way of radicals, or of the solid's own electrons and holes, was searched.", "structures_and_vibrations": "B3LYP-D4 in PySCF, in a C-PCM continuum of water with SMD's radii (but at least 2 Å for metals), then converged the lowest candidates, followed each saddle downhill to both its ends by relaxations in short steps, and gave the vibrations, by differences of its forces. Its basis is def2-SVP on H to F, and def2-TZVP on heavier atoms without the main groups' f functions, with diffuse functions on N, chalcogens and halogens. Every structure, vibration and energy here is from DFT or beyond. ", "energies": "Final energies are single points by PySCF, in the def2-TZVPD basis with density fitting, in SMD's continuum of water at 25 °C, with SMD18's radii for Br and I and at least 2 Å for each metal. Elements past Kr have def2's scalar-relativistic core potentials, and there is no other relativity, no spin–orbit coupling and no counterpoise correction. The second continuum is C-PCM, with 1.2 times the van der Waals radii (1.32 Å for H, and at least 2.4 Å for metals) and no surface tensions. The values in a vacuum are on the same structures. There most ions with two or more negative charges don't bind their last electrons, which only the basis holds in. CCSD(T) is a composite estimate of its basis limit in a vacuum, with ωB97M-V's solvation energy added: Hartree–Fock in quadruple zeta, MP2's correlation extrapolated from triple and quadruple zeta (both by PySCF), and Psi4's DLPNO-CCSD(T) less its local MP2 in triple zeta, with its normal cut-offs, but for a tight one on pairs and looser ones on triples. The bases are jun-cc-pV(n+d)Z for H, B to F and Al to Cl, cc-pwCVnZ for the d block, and aug-cc-pwCVnZ less its highest diffuse shell for the heavier p block, with core potentials from Cu on. The d block's outer cores and the heavier p block's d shells are correlated, and other cores are frozen. On 14 small reactions of ours, the local approximation was 0.014 eV (0.6% of their mean size) from canonical CCSD(T) on average, and at most 0.04 eV (3%), and bound every complex a little too weakly.", "charges_and_bond_orders": "Charges, Wiberg's bond orders (both in intrinsic atomic orbitals) and frontier levels are ωB97M-V's in SMD. Atoms are numbered by their lines in that point's own structure, and angles are in degrees.", "free_energies": "A free energy adds to each method's energy the zero-point and thermal terms of a rigid rotor and harmonic oscillator, with Grimme's free-rotor entropy for soft modes, at 1 mol/L. Each state is the lowest arrangement that was found for it, with no symmetry number or entropy of conformers, so values are for one bond. Changes of conformer and of hydrogen bonds, the moves of protons away from an intermediate's centre or within the reactants' and products' complexes, and a metal's uptake of water are all taken to be fast.", "barriers_and_rates": "The barrier is the largest rise in free energy along the path, from the separate reactants, their complex, or any intermediate that is reached before that rise's top. B3LYP-D4, with estimated thermal terms, judges which minima off the path are so reached. But where such a minimum seemed deep enough to raise the barrier, and its way in lay within about 30 kJ/mol of that top, ωB97M-V at 25 °C settles it for all methods. Every method's barrier is along the path that is lowest by ωB97M-V, which needn't be its own lowest. Rates are Eyring's, with no tunnelling or recrossing. The continuum is that of pure water at 25 °C at every temperature, which is a rough stand-in for a hot or concentrated bath, and its own entropy is counted in the energy. Bringing molecules together costs a gas's entropy here, so a barrier from the separate reactants probably grows too fast with temperature, by roughly 15 kJ/mol in 100 K, and these rates give no reliable activation energy."}, "known_errors": "These calculations missed their check against measurements, in every method. On 31 measured rates of molecules in water, ωB97M-V's barriers are 13 kJ/mol (17%) off on average, which is over a hundredfold in rate. It orders 49 of 53 clearly different pairs of molecules' rates rightly, but its differences are about as far off as the measured ones are large. Against 19 etch rates of Si, Ge and their compounds, each taken as one site's barrier, it's 27 kJ/mol (30%) off, and orders only 16 of 21 clear pairs rightly, so it doesn't predict selectivities. Its 22 activation energies are 30 kJ/mol (51%) too low on average. No molecule tested an oxidation, fluoride's attack on Si, or any bond of Si or Ge but Si–O, and nothing tested HfO₂, ZrO₂, a low-k film or any III–V compound but AlN. In our own tests, three new searches in place of the one, with an earlier and less thorough way of following them up, moved 102 barriers by 4 kJ/mol (6%) on average, 13 of them by over 10, and by at most 26. Converging and vibrating the structures again in a triple-zeta basis on every atom moved 21 smaller cases' barriers by 1.2 kJ/mol (1.4%) on average, and by at most 4. The forces leave out the grid's response. Adding it, on a finer grid, moved 34 structures' free energies by 0.3 kJ/mol on average (0.4% of a typical barrier), and by at most 3.", "separate_reactants": {"about": "The zero of every level is the cluster alone at 1 mol/L, and the etchant together with its waters at 13.8 mol/L, which is pure water's 55.3 shared among such clusters, each in the continuum.", "cluster": {"centre": "Si2", "centre's_charge": 1.2, "centre's_neighbours": [{"atoms": "Si2–Cl5", "group": "Cl, which leaves", "length_ang": 2.038, "bond_order": 0.9, "charge": -0.3, "hydrogen_bonds_accepted": 0}, {"atoms": "Si2–Cl1", "group": "Cl", "length_ang": 2.038, "bond_order": 0.9, "charge": -0.3, "hydrogen_bonds_accepted": 0, "angle_from_the_leaving_atom": 109}, {"atoms": "Si2–Cl3", "group": "Cl", "length_ang": 2.038, "bond_order": 0.9, "charge": -0.3, "hydrogen_bonds_accepted": 0, "angle_from_the_leaving_atom": 109}, {"atoms": "Si2–Cl4", "group": "Cl", "length_ang": 2.038, "bond_order": 0.9, "charge": -0.3, "hydrogen_bonds_accepted": 0, "angle_from_the_leaving_atom": 109}], "highest_filled_eV": -11.796, "lowest_empty_eV": 0.364}, "etchant_with_its_waters": {"molecules": "4 H₂O", "highest_filled_eV": -11.552}}, "mechanism": "associative: the centre takes a new group, and the bond breaks afterwards", "lowest_path_found": [{"point": "the reactants' complex", "molecules": "SiCl₄ + 4 H₂O", "free_energy_at_25_C_kJ_per_mol": {"ωB97M-V": 26.9, "PBE0-D3(BJ)": 26.5, "r²SCAN-D4": 26.2, "LC-ωPBE-D3(BJ)": 26.0, "CCSD(T)": 28.4, "ωB97M-V in C-PCM": 29.0}, "energy_without_thermal_terms_by_ωB97M-V_kJ_per_mol": -13.8, "centre": "Si2", "centre's_charge": 1.19, "centre's_neighbours": [{"atoms": "Si2–Cl5", "group": "Cl, which leaves", "length_ang": 2.039, "bond_order": 0.89, "charge": -0.3, "hydrogen_bonds_accepted": 0}, {"atoms": "Si2–Cl1", "group": "Cl", "length_ang": 2.037, "bond_order": 0.9, "charge": -0.3, "hydrogen_bonds_accepted": 0, "angle_from_the_leaving_atom": 109}, {"atoms": "Si2–Cl3", "group": "Cl", "length_ang": 2.033, "bond_order": 0.9, "charge": -0.29, "hydrogen_bonds_accepted": 0, "angle_from_the_leaving_atom": 110}, {"atoms": "Si2–Cl4", "group": "Cl", "length_ang": 2.038, "bond_order": 0.89, "charge": -0.3, "hydrogen_bonds_accepted": 0, "angle_from_the_leaving_atom": 109}], "imaginary_modes_counted_as_real_per_cm": ["16i"]}, {"point": "saddle 1", "what": "Between the two ends of its descents, Si2–O6 forms.", "unstable_mode_per_cm": "112i", "that_mode_mostly_changes": ["Si2–O6"], "free_energy_at_25_C_kJ_per_mol": {"ωB97M-V": 46.2, "PBE0-D3(BJ)": 52.0, "r²SCAN-D4": 49.5, "LC-ωPBE-D3(BJ)": 50.9, "CCSD(T)": 51.3, "ωB97M-V in C-PCM": 47.8}, "energy_without_thermal_terms_by_ωB97M-V_kJ_per_mol": 0.4, "centre": "Si2", "centre's_charge": 1.19, "centre's_neighbours": [{"atoms": "Si2–Cl5", "group": "Cl, which leaves", "length_ang": 2.053, "bond_order": 0.88, "charge": -0.31, "hydrogen_bonds_accepted": 0}, {"atoms": "Si2–Cl1", "group": "Cl", "length_ang": 2.053, "bond_order": 0.88, "charge": -0.3, "hydrogen_bonds_accepted": 0, "angle_from_the_leaving_atom": 116}, {"atoms": "Si2–Cl3", "group": "Cl", "length_ang": 2.1, "bond_order": 0.8, "charge": -0.37, "hydrogen_bonds_accepted": 0, "angle_from_the_leaving_atom": 101}, {"atoms": "Si2–Cl4", "group": "Cl", "length_ang": 2.052, "bond_order": 0.88, "charge": -0.3, "hydrogen_bonds_accepted": 0, "angle_from_the_leaving_atom": 117}, {"atoms": "Si2–O6", "group": "OH₂", "length_ang": 2.518, "bond_order": 0.15, "charge": -0.79, "hydrogen_bonds_accepted": 0, "angle_from_the_leaving_atom": 78}]}, {"point": "intermediate 1", "what": "an adduct", "molecules": "SiH₂OCl₄ + 3 H₂O", "free_energy_at_25_C_kJ_per_mol": {"ωB97M-V": 18.0, "PBE0-D3(BJ)": 17.7, "r²SCAN-D4": 14.4, "LC-ωPBE-D3(BJ)": 19.2, "CCSD(T)": 23.1, "ωB97M-V in C-PCM": 20.4}, "energy_without_thermal_terms_by_ωB97M-V_kJ_per_mol": -30.5, "centre": "Si2", "centre's_charge": 1.24, "centre's_neighbours": [{"atoms": "Si2–Cl5", "group": "Cl, which leaves", "length_ang": 2.108, "bond_order": 0.8, "charge": -0.37, "hydrogen_bonds_accepted": 0}, {"atoms": "Si2–Cl1", "group": "Cl", "length_ang": 2.109, "bond_order": 0.8, "charge": -0.38, "hydrogen_bonds_accepted": 0, "angle_from_the_leaving_atom": 118}, {"atoms": "Si2–Cl3", "group": "Cl", "length_ang": 2.215, "bond_order": 0.67, "charge": -0.47, "hydrogen_bonds_accepted": 0, "angle_from_the_leaving_atom": 91}, {"atoms": "Si2–Cl4", "group": "Cl", "length_ang": 2.108, "bond_order": 0.8, "charge": -0.37, "hydrogen_bonds_accepted": 0, "angle_from_the_leaving_atom": 123}, {"atoms": "Si2–O7", "group": "OH₂", "length_ang": 1.816, "bond_order": 0.47, "charge": -0.73, "hydrogen_bonds_accepted": 0, "angle_from_the_leaving_atom": 87}], "imaginary_modes_counted_as_real_per_cm": ["13i"]}, {"point": "saddle 2", "what": "Between the two ends of its descents, H14 moves from O8 to O6.", "unstable_mode_per_cm": "531i", "that_mode_mostly_changes": ["O8–H14", "O6–H14"], "free_energy_at_25_C_kJ_per_mol": {"ωB97M-V": 22.6, "PBE0-D3(BJ)": 19.0, "r²SCAN-D4": 14.2, "LC-ωPBE-D3(BJ)": 22.3, "CCSD(T)": 31.4, "ωB97M-V in C-PCM": 28.0}, "energy_without_thermal_terms_by_ωB97M-V_kJ_per_mol": -22.2, "centre": "Si2", "centre's_charge": 1.26, "centre's_neighbours": [{"atoms": "Si2–Cl5", "group": "Cl, which leaves", "length_ang": 2.122, "bond_order": 0.78, "charge": -0.39, "hydrogen_bonds_accepted": 0}, {"atoms": "Si2–Cl1", "group": "Cl", "length_ang": 2.241, "bond_order": 0.65, "charge": -0.49, "hydrogen_bonds_accepted": 0, "angle_from_the_leaving_atom": 91}, {"atoms": "Si2–Cl3", "group": "Cl", "length_ang": 2.119, "bond_order": 0.79, "charge": -0.38, "hydrogen_bonds_accepted": 0, "angle_from_the_leaving_atom": 119}, {"atoms": "Si2–Cl4", "group": "Cl", "length_ang": 2.121, "bond_order": 0.79, "charge": -0.38, "hydrogen_bonds_accepted": 0, "angle_from_the_leaving_atom": 118}, {"atoms": "Si2–O8", "group": "OH", "length_ang": 1.758, "bond_order": 0.53, "charge": -0.8, "hydrogen_bonds_accepted": 1, "angle_from_the_leaving_atom": 92}], "other_changing_bonds": [{"atoms": "O6–H14", "length_ang": 1.187, "bond_order": 0.44}, {"atoms": "O8–H14", "length_ang": 1.23, "bond_order": 0.4}]}, {"point": "intermediate 2", "what": "an adduct", "molecules": "SiHOCl₄⁻ + H₃O⁺ + 2 H₂O", "free_energy_at_25_C_kJ_per_mol": {"ωB97M-V": 3.4, "PBE0-D3(BJ)": 0.5, "r²SCAN-D4": -3.6, "LC-ωPBE-D3(BJ)": 5.0, "CCSD(T)": 15.6, "ωB97M-V in C-PCM": 11.0}, "energy_without_thermal_terms_by_ωB97M-V_kJ_per_mol": -45.3, "centre": "Si2", "centre's_charge": 1.31, "centre's_neighbours": [{"atoms": "Si2–Cl5", "group": "Cl, which leaves", "length_ang": 2.477, "bond_order": 0.43, "charge": -0.58, "hydrogen_bonds_accepted": 1}, {"atoms": "Si2–Cl1", "group": "Cl", "length_ang": 2.174, "bond_order": 0.69, "charge": -0.46, "hydrogen_bonds_accepted": 0, "angle_from_the_leaving_atom": 176}, {"atoms": "Si2–Cl3", "group": "Cl", "length_ang": 2.088, "bond_order": 0.82, "charge": -0.35, "hydrogen_bonds_accepted": 0, "angle_from_the_leaving_atom": 87}, {"atoms": "Si2–Cl4", "group": "Cl", "length_ang": 2.085, "bond_order": 0.83, "charge": -0.35, "hydrogen_bonds_accepted": 0, "angle_from_the_leaving_atom": 87}, {"atoms": "Si2–O9", "group": "OH", "length_ang": 1.654, "bond_order": 0.72, "charge": -0.86, "hydrogen_bonds_accepted": 1, "angle_from_the_leaving_atom": 84}]}, {"point": "saddle 3", "what": "Between the two ends of its descents, Si2–Cl5 breaks.", "unstable_mode_per_cm": "50i", "that_mode_mostly_changes": ["Si2–Cl5"], "free_energy_at_25_C_kJ_per_mol": {"ωB97M-V": 6.7, "PBE0-D3(BJ)": 3.9, "r²SCAN-D4": -0.3, "LC-ωPBE-D3(BJ)": 8.6, "CCSD(T)": 19.1, "ωB97M-V in C-PCM": 14.3}, "energy_without_thermal_terms_by_ωB97M-V_kJ_per_mol": -45.1, "centre": "Si2", "centre's_charge": 1.31, "centre's_neighbours": [{"atoms": "Si2–Cl5", "group": "Cl, which leaves", "length_ang": 2.499, "bond_order": 0.41, "charge": -0.59, "hydrogen_bonds_accepted": 1}, {"atoms": "Si2–Cl1", "group": "Cl", "length_ang": 2.169, "bond_order": 0.7, "charge": -0.45, "hydrogen_bonds_accepted": 0, "angle_from_the_leaving_atom": 176}, {"atoms": "Si2–Cl3", "group": "Cl", "length_ang": 2.086, "bond_order": 0.83, "charge": -0.35, "hydrogen_bonds_accepted": 0, "angle_from_the_leaving_atom": 87}, {"atoms": "Si2–Cl4", "group": "Cl", "length_ang": 2.083, "bond_order": 0.84, "charge": -0.34, "hydrogen_bonds_accepted": 0, "angle_from_the_leaving_atom": 87}, {"atoms": "Si2–O9", "group": "OH", "length_ang": 1.653, "bond_order": 0.72, "charge": -0.86, "hydrogen_bonds_accepted": 1, "angle_from_the_leaving_atom": 84}]}, {"point": "the products' complex", "molecules": "SiHOCl₃ + Cl⁻ + H₃O⁺ + 2 H₂O", "free_energy_at_25_C_kJ_per_mol": {"ωB97M-V": -29.8, "PBE0-D3(BJ)": -36.8, "r²SCAN-D4": -43.7, "LC-ωPBE-D3(BJ)": -30.9, "CCSD(T)": -21.0, "ωB97M-V in C-PCM": -26.1}, "energy_without_thermal_terms_by_ωB97M-V_kJ_per_mol": -75.3, "centre": "Si2", "centre's_charge": 1.4, "centre's_neighbours": [{"atoms": "Si2–Cl5", "group": "Cl, which leaves", "length_ang": 3.936, "bond_order": 0, "charge": -0.75, "hydrogen_bonds_accepted": 2}, {"atoms": "Si2–Cl1", "group": "Cl", "length_ang": 2.049, "bond_order": 0.87, "charge": -0.33, "hydrogen_bonds_accepted": 0}, {"atoms": "Si2–Cl3", "group": "Cl", "length_ang": 2.044, "bond_order": 0.89, "charge": -0.32, "hydrogen_bonds_accepted": 0}, {"atoms": "Si2–Cl4", "group": "Cl", "length_ang": 2.049, "bond_order": 0.88, "charge": -0.33, "hydrogen_bonds_accepted": 0}, {"atoms": "Si2–O7", "group": "OH", "length_ang": 1.608, "bond_order": 0.79, "charge": -0.89, "hydrogen_bonds_accepted": 1}]}], "barrier": {"at_25_C_kJ_per_mol": {"ωB97M-V": 46.2, "PBE0-D3(BJ)": 52.0, "r²SCAN-D4": 49.5, "LC-ωPBE-D3(BJ)": 50.9, "CCSD(T)": 51.3, "ωB97M-V in C-PCM": 47.8}, "range_over_the_methods_kJ_per_mol": 5.8, "that_range_as_percent_of_ωB97M-V's_barrier": 13, "by_ωB97M-V_it_runs": "from the separate reactants to saddle 1", "its_parts_by_ωB97M-V_kJ_per_mol": {"energy_in_a_vacuum": 26.2, "the_continuum": -25.8, "zero_point_energy": 4.4, "thermal_enthalpy": 3.0, "minus_T_times_entropy": 38.4}, "the_same_rise_by_the_structures'_B3LYP-D4_kJ_per_mol": 52.5}, "rates": [{"celsius": 25, "barrier_by_ωB97M-V_kJ_per_mol": 46.2, "log10_of_the_rate_per_second_in_pure_water": {"ωB97M-V": 4.7, "PBE0-D3(BJ)": 3.7, "r²SCAN-D4": 4.1, "LC-ωPBE-D3(BJ)": 3.9, "CCSD(T)": 3.8, "ωB97M-V in C-PCM": 4.4}}, {"celsius": 80, "barrier_by_ωB97M-V_kJ_per_mol": 54.1, "log10_of_the_rate_per_second_in_pure_water": {"ωB97M-V": 4.9, "PBE0-D3(BJ)": 4.0, "r²SCAN-D4": 4.4, "LC-ωPBE-D3(BJ)": 4.2, "CCSD(T)": 4.1, "ωB97M-V in C-PCM": 4.6}}, {"celsius": 160, "barrier_by_ωB97M-V_kJ_per_mol": 65.6, "log10_of_the_rate_per_second_in_pure_water": {"ωB97M-V": 5.0, "PBE0-D3(BJ)": 4.3, "r²SCAN-D4": 4.6, "LC-ωPBE-D3(BJ)": 4.5, "CCSD(T)": 4.4, "ωB97M-V in C-PCM": 4.8}}], "another_path": {"mechanism": "associative: the centre takes a new group, and the bond breaks afterwards", "points": ["the reactants' complex", {"point": "saddle 4", "what": "Between the two ends of its descents, Si2–O9 forms and H14 moves from O9 to O6.", "unstable_mode_per_cm": "166i", "that_mode_mostly_changes": ["Si2–O9"], "free_energy_at_25_C_kJ_per_mol": {"ωB97M-V": 48.1, "PBE0-D3(BJ)": 51.3, "r²SCAN-D4": 49.4, "LC-ωPBE-D3(BJ)": 51.0, "CCSD(T)": 55.3, "ωB97M-V in C-PCM": 50.0}, "energy_without_thermal_terms_by_ωB97M-V_kJ_per_mol": -1.6, "centre": "Si2", "centre's_charge": 1.19, "centre's_neighbours": [{"atoms": "Si2–Cl5", "group": "Cl, which leaves", "length_ang": 2.062, "bond_order": 0.87, "charge": -0.31, "hydrogen_bonds_accepted": 0}, {"atoms": "Si2–Cl1", "group": "Cl", "length_ang": 2.061, "bond_order": 0.87, "charge": -0.31, "hydrogen_bonds_accepted": 0, "angle_from_the_leaving_atom": 117}, {"atoms": "Si2–Cl3", "group": "Cl", "length_ang": 2.058, "bond_order": 0.87, "charge": -0.31, "hydrogen_bonds_accepted": 0, "angle_from_the_leaving_atom": 117}, {"atoms": "Si2–Cl4", "group": "Cl", "length_ang": 2.114, "bond_order": 0.78, "charge": -0.38, "hydrogen_bonds_accepted": 0, "angle_from_the_leaving_atom": 99}, {"atoms": "Si2–O9", "group": "OH₂", "length_ang": 2.347, "bond_order": 0.19, "charge": -0.72, "hydrogen_bonds_accepted": 1, "angle_from_the_leaving_atom": 82}]}, "intermediate 2", "saddle 3", "the products' complex"], "barrier_at_25_C_kJ_per_mol": {"ωB97M-V": 48.1, "PBE0-D3(BJ)": 51.3, "r²SCAN-D4": 49.4, "LC-ωPBE-D3(BJ)": 51.0, "CCSD(T)": 55.3, "ωB97M-V in C-PCM": 50.0}}, "net_reaction": {"about": "That bond's reaction with the neutral reagent, between separate molecules in the continuum with no explicit water, each at 1 mol/L but for water, which is pure. Against eight measured equilibria, ωB97M-V's net reactions are 28 kJ/mol (109%) too favourable for the four in which HF replaces a borate's OH, and 6 (47%) off on average for the rest.", "smiles": "Cl[Si](Cl)(Cl)Cl + O >> Cl + O[Si](Cl)(Cl)Cl", "free_energy_at_25_C_kJ_per_mol": {"ωB97M-V": -26.4, "PBE0-D3(BJ)": -20.6, "r²SCAN-D4": -27.1, "LC-ωPBE-D3(BJ)": -25.0, "CCSD(T)": -24.7, "ωB97M-V in C-PCM": -31.6}, "energy_without_thermal_terms_by_ωB97M-V_kJ_per_mol": -12.6}, "starts_in_the_search": 9559, "series": ["Si–Cl, with OH or Cl on the centre, in which what changes is the number of Cl groups on the centre", "SiCl₃–Cl with each etchant"], "structures_ang": {"the separate cluster": ["Cl 1.775 -0.997 0.089", "Si 0.000 0.000 0.000", "Cl -0.268 0.742 -1.878", "Cl 0.015 1.534 1.341", "Cl -1.522 -1.279 0.448"], "the reactants' complex": ["Cl 0.057 -0.674 3.231", "Si 1.036 0.991 2.584", "Cl 2.102 0.550 0.910", "Cl -0.316 2.458 2.164", "Cl 2.299 1.640 4.047", "O -0.108 -2.192 -0.352", "O 1.104 -0.636 -2.277", "O -0.586 1.451 -1.666", "O -2.033 -0.255 -0.071", "H -0.845 -1.559 -0.166", "H -0.541 -2.992 -0.686", "H 0.917 -1.004 -3.154", "H 0.710 -1.280 -1.638", "H 0.082 0.771 -1.932", "H -0.077 2.150 -1.229", "H -1.559 0.461 -0.562", "H -2.244 0.118 0.797"], "saddle 1": ["Cl 0.528 -1.282 1.636", "Si 2.268 -1.315 0.547", "Cl 3.493 -2.486 1.786", "Cl 2.249 -2.455 -1.159", "Cl 3.333 0.439 0.503", "O 0.863 0.095 -0.995", "O -0.288 2.129 0.549", "O -1.527 -1.195 -1.477", "O -2.622 0.602 0.294", "H 0.523 0.870 -0.496", "H 0.047 -0.399 -1.253", "H 0.095 2.211 1.438", "H -0.345 3.039 0.215", "H -1.922 -1.038 -2.348", "H -2.014 -0.595 -0.860", "H -1.835 1.168 0.464", "H -2.843 0.214 1.154"], "intermediate 1": ["Cl 1.411 2.196 0.443", "Si 0.257 2.150 -1.322", "Cl 0.925 4.180 -1.905", "Cl 1.112 1.317 -3.059", "Cl -1.751 2.784 -1.222", "O 1.284 -1.455 -0.597", "O -0.336 0.483 -0.916", "O -1.606 0.021 1.240", "O 0.170 -2.001 1.875", "H 0.959 -1.775 0.279", "H 1.153 -2.194 -1.212", "H 0.349 -0.289 -0.880", "H -0.919 0.359 -0.071", "H -1.067 -0.739 1.567", "H -2.502 -0.328 1.110", "H -0.186 -2.890 2.035", "H 0.746 -1.820 2.636"], "saddle 2": ["Cl 3.458 2.326 -1.797", "Si 1.540 1.485 -1.000", "Cl 1.300 3.196 0.226", "Cl 0.775 1.352 -2.973", "Cl 2.572 -0.202 -0.229", "O -0.618 0.650 1.944", "O -0.976 -1.483 -1.137", "O 0.006 0.898 -0.373", "O -1.743 -1.654 1.541", "H 0.159 0.575 2.523", "H -1.054 -0.269 1.913", "H -1.686 -1.484 -1.799", "H -0.311 -2.104 -1.476", "H -0.258 0.824 0.826", "H -0.332 0.044 -0.762", "H -1.332 -2.412 1.984", "H -1.501 -1.742 0.590"], "intermediate 2": ["Cl 1.190 0.348 -3.150", "Si 1.190 -1.042 -1.479", "Cl 2.396 0.153 -0.263", "Cl 2.184 -2.566 -2.497", "Cl 1.004 -2.596 0.441", "O -0.713 1.754 1.418", "O -0.309 -0.514 2.439", "O -1.731 1.379 -0.835", "O -0.462 -1.000 -1.391", "H -1.125 1.625 0.451", "H 0.130 2.232 1.325", "H 0.249 -0.461 3.232", "H 0.145 -1.152 1.840", "H -1.311 0.552 -1.170", "H -1.501 2.071 -1.476", "H -0.507 0.814 1.832", "H -0.831 -1.597 -0.716"], "saddle 3": ["Cl 1.199 0.348 -3.158", "Si 1.190 -1.037 -1.489", "Cl 2.390 0.149 -0.262", "Cl 2.186 -2.569 -2.490", "Cl 0.987 -2.603 0.447", "O -0.717 1.752 1.421", "O -0.302 -0.512 2.443", "O -1.732 1.378 -0.836", "O -0.460 -1.000 -1.400", "H -1.128 1.623 0.455", "H 0.123 2.236 1.330", "H 0.264 -0.455 3.230", "H 0.146 -1.153 1.843", "H -1.311 0.553 -1.172", "H -1.501 2.072 -1.474", "H -0.507 0.812 1.835", "H -0.825 -1.597 -0.723"], "the products' complex": ["Cl 0.658 -2.189 1.218", "Si 0.141 -0.579 2.375", "Cl 1.845 0.267 3.125", "Cl -1.000 -1.268 3.932", "Cl -2.967 -0.299 -0.023", "O 1.228 0.144 -1.916", "O -0.625 0.551 1.525", "O -0.868 -1.200 -2.095", "O 0.747 2.065 -0.361", "H 1.066 0.949 -1.263", "H 0.335 -0.425 -1.987", "H 0.267 1.650 0.390", "H -1.463 0.296 1.000", "H -1.560 -0.906 -1.444", "H -1.272 -1.089 -2.971", "H 1.919 -0.423 -1.528", "H 1.548 2.457 0.023"], "saddle 4": ["Cl -0.486 3.307 -0.699", "Si 1.204 2.133 -0.793", "Cl 1.686 0.995 0.852", "Cl 2.669 3.644 -0.599", "Cl 1.742 1.393 -2.641", "O 0.459 -2.008 -0.885", "O -1.881 0.023 1.419", "O -0.401 -2.290 1.691", "O -0.447 0.473 -0.952", "H 0.206 -2.215 0.051", "H 1.427 -2.056 -0.909", "H -1.663 0.713 2.064", "H -1.436 0.300 0.588", "H -0.077 -0.463 -1.003", "H -1.001 -3.036 1.847", "H -1.024 0.574 -1.727", "H -0.978 -1.487 1.694"]}, "run_times": ["search by a learned potential (OrbMol-v2) plus a model of solvation, 2 runs (12 to 17 atoms): 287 to 988 s each on 16 vCPUs (AMD EPYC, Intel Xeon).", "convergence of saddles, with the descents to their ends, by B3LYP-D4 in C-PCM water, in PySCF, 4 runs (17 atoms): 342 to 709 s each on 8 vCPUs (AMD EPYC).", "relaxation of the lowest candidates by B3LYP-D4 in C-PCM water, in PySCF, 5 runs (17 atoms): 31 to 480 s each on 8 vCPUs (AMD EPYC).", "vibrations by B3LYP-D4 in C-PCM water, in PySCF, 8 runs (17 atoms): 216 to 450 s each on 16 vCPUs (AMD EPYC, Intel Xeon).", "search by a learned potential (OrbMol-v2) plus a model of solvation, 4 runs (2 to 6 atoms): 9 to 97 s each on 4 vCPUs (AMD EPYC).", "relaxation of the lowest candidates by B3LYP-D4 in C-PCM water, in PySCF, 5 runs (2 to 12 atoms): 16 to 133 s each on 4 vCPUs (AMD EPYC).", "vibrations by B3LYP-D4 in C-PCM water, in PySCF, 5 runs (2 to 12 atoms): 7 to 235 s each on 4 vCPUs (AMD EPYC, Intel Xeon).", "def2-TZVPD single points in PySCF, in four functionals in SMD water, and in ωB97M-V also in C-PCM and a vacuum, 13 runs (2 to 17 atoms): 9 to 482 s each on 4 vCPUs (AMD EPYC, Intel Xeon)."]}